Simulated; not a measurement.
{"formula": "Ag2HgHF6", "space_group": "Pc", "property": "Bader charges", "method": {"name": "r²SCAN, with Bader's analysis of the density", "program": "our DFT code", "known_error": "In our tests on over 100 crystals, our DFT code's and VASP's mean charges of an element differed by 0.01 e in the median, and by about 0.3 e at most, in perchlorates, where our DFT code's match a calculation with all the electrons."}, "notes": ["Sites are numbered by element in the order of the structure's list, and are given only where an element's atoms differ by 0.05 e or more.", "A Bader charge is not an oxidation state: in a salt it's usually smaller, and in an alloy it also counts how the atoms share the space.", "Our own script averages the atoms' charges, and gives any maximum of the density on a bond between two like atoms of a non-metal or metalloid to those atoms.", "The values leave out spin–orbit coupling.", "The remaining notes are on the crystal's structure and ground state.", "r²SCAN can choose the wrong magnetic order, or give one to a crystal that really has none."], "caution": "The crystal's structure or ground state is in some doubt; see the notes after the results.", "values": {"mean_charges_e": {"Ag": 1.05, "Hg": 1.31, "H": 0.75, "F": -0.69}, "charges_of_unlike_sites_e": {"Ag1": 0.92, "Ag2": 1.18, "F1": -0.67, "F2": -0.78, "F3": -0.72, "F4": -0.68, "F5": -0.65, "F6": -0.66}, "mean_basin_volumes_Å3": {"Ag": 17.9, "Hg": 21.0, "H": 0.9, "F": 14.7}}, "structure": {"cell": {"a": 6.123, "b": 4.549, "c": 11.835, "beta": 117.69}, "sites": [["Ag", "2a", 0, 0.2068, 0], ["Ag", "2a", 0.3512, 0.2643, 0.3731], ["Hg", "2a", 0.6672, 0.2738, 0.1904], ["H", "2a", 0.1576, 0.2623, 0.6915], ["F", "2a", 0.0334, 0.464, 0.3658], ["F", "2a", 0.0569, 0.0803, 0.6855], ["F", "2a", 0.295, 0.4991, 0.7032], ["F", "2a", 0.362, 0.0137, 0.5254], ["F", "2a", 0.6446, 0.0572, 0.3433], ["F", "2a", 0.706, 0.4527, 0.0399]], "relaxed_in": "r²SCAN", "starting_structure": "a calculated one from the Alexandria database"}, "ground_state": {"method": "r²SCAN", "program": "our DFT code", "energy_above_hull_meV_per_atom": 66, "magnetic_order": "antiferromagnetic", "kind_of_order_is_decided_in_this_method": false}, "notes_on_the_results": {"notes": ["The remaining notes are on the crystal's structure and ground state.", "The crystal's relaxation began in space group P2_1/c with 20 atoms in the primitive cell, and didn't keep that symmetry.", "Against the structure on which the magnetic orders were first compared, the lowest one's relaxation strains the crystal by up to 2.1% and shifts atoms by up to 0.20 Å.", "Without a U, the gap in r²SCAN of a compound with moments on an open d shell can be several times too narrow."]}, "run_times": {"this_property": ["Our DFT code, r²SCAN single point with Bader charges (40 atoms, 160 k-points, spin-polarised): 14 min on 16 vCPUs (Intel Xeon)."]}}